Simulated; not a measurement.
{"formula": "MgIr2Ga3", "space_group": "Cmmm", "property": "electric field gradients and quadrupole couplings", "method": {"name": "r²SCAN", "program": "dft", "known_error": "These runs use's own PAW data, which differ from the ground state's."}, "notes": ["The gradients are for atoms at rest. Vzz is the tensor's principal value of largest size. A coupling is the size of eQVzz/h, for the isotope's tabulated quadrupole moment Q (Stone, IAEA, INDC(NDS)-0833, 2021). A site's number counts its element's sites in the structure's order.", "Spin–orbit coupling is left out, which can move the gradients at and beside Ir. In our tests it moved some heavy elements' by next to nothing, and Bi's in Bi₂Se₃ by over half."], "caution": "Some of these results are doubtful; see the notes after them.", "values": {"sites": {"Mg": {"Vzz_1e21_V_per_m2": 4.4, "asymmetry": 0.36, "isotope": "25Mg", "quadrupole_coupling_size_MHz": 21.2, "highest_NQR_line_MHz": 6.2}, "Ir": {"Vzz_1e21_V_per_m2": -10.4, "asymmetry": 0.1, "Vzz_axis": "along c (towards a neighbouring Ir)", "isotope": "191Ir", "quadrupole_coupling_size_MHz": 204, "highest_NQR_line_MHz": 102}, "Ga1": {"Vzz_1e21_V_per_m2": 19.7, "asymmetry": 0.45, "isotope": "69Ga", "quadrupole_coupling_size_MHz": 81.6, "highest_NQR_line_MHz": 42.1}, "Ga2": {"Vzz_1e21_V_per_m2": 18.5, "asymmetry": 0.68, "isotope": "69Ga", "quadrupole_coupling_size_MHz": 76.5, "highest_NQR_line_MHz": 41.1}}}, "structure": {"cell": {"a": 8.436, "b": 8.927, "c": 2.831}, "sites": [["Mg", "2a", 0, 0, 0], ["Ir", "4j", 0, 0.2647, 0.5], ["Ga", "2b", 0.5, 0, 0], ["Ga", "4e", 0.25, 0.25, 0]], "relaxed_in": "r²SCAN", "starting_structure": "a calculated one from the Alexandria database"}, "ground_state": {"method": "r²SCAN", "program": "dft", "energy_above_hull_meV_per_atom": 75, "magnetic_order": "none"}, "notes_on_the_results": {"notes": ["By Löwdin's projections in the DFT code, Ir's d orbitals hold 8.25 electrons, and dxy + dx²−y² − (dxz + dyz)/2 − dz² is +0.11, with z along the axis of Vzz. These counts move charge from anions to cations, so they compare only between sites with like neighbours, and to about 0.03 electron. A positive imbalance makes Vzz more positive, but uneven p orbitals, which aren't counted, often outweigh it.", "The gradient at Ir is less sure than the known error says.", "At Mg, Ga1 and Ga2, a coarser mesh of k-points may change the gradient by up to a quarter, or by 0.04 × 10²¹ V/m² where it is small.", "The remaining notes are on the crystal's structure and ground state.", "The crystal's relaxation began in space group Cmcm with 12 atoms in the primitive cell, and ended within 0.03 Å of the higher symmetry of space group Cmmm."]}, "run_times": {"this_property": ["r²SCAN single point with electric field gradients (6 atoms, 3,920 k-points): 51 s on 4 vCPUs (Intel Xeon).", "r²SCAN single point with electric field gradients on a coarser k-mesh as a check (6 atoms, 1,782 k-points): 23 s on 4 vCPUs (Intel Xeon).", "r²SCAN single point (6 atoms, 832 k-points): 37 s on 4 vCPUs (Intel Xeon).", "Together these used 7.4 vCPU-minutes."]}}